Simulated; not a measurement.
{"series": "CHCHC* → CHC* + CH* on CoSi(100)", "what_changes": "the layer that covers the face", "about": "These values are gathered from the members' own records, and the series may have further members that aren't given here. A pair of members is compared in the methods that have both. The methods disagree on it if two put it in opposite orders, each by more than any stated margin, and it's otherwise too close to tell if one is within that margin. Signs are counted likewise. A percentage is null where the mean size is within the margin. Agreement between methods doesn't show that they're right.", "quantities": [{"quantity": "the top above the reactants, in eV", "methods_and_checks": ["Plane-wave PAW DFT. rev-vdW-DF2 made the structures and vibrations, from starts that learned potentials proposed, and r²SCAN+rVV10, optB88-vdW and RPBE are single points on those structures. optB88-vdW is close kin to rev-vdW-DF2, so their agreement shows little. RPBE has no dispersion, so it binds large fragments too weakly, to the slab and to each other. A star marks what is adsorbed. Energies are electronic, with no zero-point energy unless they say so. PET-MAD ran with D3 dispersion. A covered cell keeps its whole layer, and no barrier to getting through that is counted. Against 15 barriers of small molecules on Ru, Rh, Ir and NiAl, derived from measurements (three are those of functionals that match molecular beams, one of them RPBE), the mean absolute error was 0.41 eV (46% of the mean size) in rev-vdW-DF2, 0.50 (55%) in r²SCAN+rVV10, 0.35 (39%) in optB88-vdW and 0.16 (18%) in RPBE. On average rev-vdW-DF2 put the 7 from the gas 0.56 eV (77%) too low, the 5 splittings on the surface 0.29 eV (31%) too low and the 3 recombinations 0.28 eV (22%) too high. In rev-vdW-DF2, 29 differences between them of over 0.2 eV (0.87 on average) were 58% off, and 86% had the right sign. So rev-vdW-DF2 missed our pass mark (0.2 eV and 25%, with differences under 50% off and 85% right in sign). RPBE met it. Trends between faces are barely tested. No measured case had a halogen, a precursor or a large ligand, or was on Mo or a silicide. That check is of clean faces. Among spectators only two values were checked, water's binding among O on Ru and CO's barrier to burning among O on Rh (with 0.44 of a layer, against the measured 0.5), and the mean absolute error was 0.18 eV (20% of the mean size) in rev-vdW-DF2, 0.33 (37%) in r²SCAN+rVV10, 0.18 (21%) in optB88-vdW and 0.27 (30%) in RPBE. These are too few for a pass."], "members": [{"member": "none", "rev-vdW-DF2": 1.8, "r²SCAN+rVV10": 1.83, "optB88-vdW": 1.74, "RPBE": 1.8}, {"member": "Si*, 19 in the cell, or 16.2 a nm²", "note": "On the lowest proposed path DFT couldn't converge this step's saddle, so the barrier is only an estimate, which may be too high or too low. Its own record lists doubts. ", "rev-vdW-DF2": 1.55, "r²SCAN+rVV10": 1.56, "optB88-vdW": 1.34, "RPBE": 1.63}], "agreement": {"margin": 0.05, "all methods but RPBE": {"on_each_member's_sign": {"agree": 2, "disagree": 0}, "on_each_pair's_order": {"agree": 1, "disagree": 0}}, "all methods": {"on_each_member's_sign": {"agree": 2, "disagree": 0}, "on_each_pair's_order": {"agree": 1, "disagree": 0}}, "r²SCAN+rVV10 against rev-vdW-DF2": {"on_each_member's_sign": {"agree": 2, "disagree": 0}, "on_each_pair's_order": {"agree": 1, "disagree": 0}, "mean_difference": 0.02, "mean_absolute_difference_as_percent_of_the_mean_size": 1.2, "mean_absolute_difference_in_changes_between_members_as_percent_of_their_mean_size": 8.0}, "optB88-vdW against rev-vdW-DF2": {"on_each_member's_sign": {"agree": 2, "disagree": 0}, "on_each_pair's_order": {"agree": 1, "disagree": 0}, "mean_difference": -0.135, "mean_absolute_difference_as_percent_of_the_mean_size": 8.1, "mean_absolute_difference_in_changes_between_members_as_percent_of_their_mean_size": 60.0}, "RPBE against rev-vdW-DF2": {"on_each_member's_sign": {"agree": 2, "disagree": 0}, "on_each_pair's_order": {"agree": 1, "disagree": 0}, "mean_difference": 0.04, "mean_absolute_difference_as_percent_of_the_mean_size": 2.4, "mean_absolute_difference_in_changes_between_members_as_percent_of_their_mean_size": 32.0}}}]}